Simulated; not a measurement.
{"material": "Cu(001) on Mo-ended Mo₃Si(001) (A15 structure)", "family": "metal films on silicides and a germanide", "design": {"metal": "Cu(001)", "substrate": "Mo3Si(001):Mo"}, "interface": "Cu(001) on Mo-ended Mo₃Si(001) (A15 structure)", "metal_structure": "fcc", "model": "A clean film on a clean face, at 0 K. It is strained to a common cell with at least six of its atoms to a layer, and never to a smaller one or a multiple of that, even where the two lattices match, so it usually meets the face at many different sites. The work of adhesion is the work to part them, or twice the metal's surface energy if that is less. The contact angle follows from it by the Young–Dupré equation.", "method": "r²SCAN+rVV10 with PAW at 450 eV, in the DFT code. The learned potential PET-MAD searched for the face's reconstruction and the film's placing, and DFT relaxed the lowest that it found, with the ceramic's lower half held and the film's outer layers rigid. There is no dipole correction. Each material's crystal and surface energy, and an insulator's band edges, were calculated once beforehand, and aren't among this design's timed runs.", "check_against_measurements": {"summary": "No measurement of wetting was found for these crystals, so the values are unchecked. On insulating oxides and halides, the same method's changes were 0.73 J/m² off, against 0.84 for predicting none.", "properties": {}}, "warnings": ["This face's ending names its highest atoms, or an ionic crystal's highest cation, which needn't make up its whole outer plane."], "caution": "Some of these results are doubtful; see the notes after them.", "work_of_adhesion_J_per_m2": 3.99, "work_to_part_J_per_m2": 3.99, "work_to_part_before_sides_relax_J_per_m2": 5.0, "work_to_part_by_PET_MAD_J_per_m2": 3.32, "given_back_as_sides_relax_J_per_m2": {"film": 0.89, "ceramic": 0.12}, "contact_angle_degrees": 13, "metal_surface_energy_J_per_m2": 2.02, "ceramic_surface_energy_mean_of_both_faces_J_per_m2": 3.13, "first_layer_above_highest_ceramic_atom_angstrom": 1.18, "first_layer_to_nearest_ceramic_atom": {"Cu–Mo": {"least_angstrom": 2.34, "mean_angstrom": 2.68, "film_atoms": 15, "film_atoms_near_the_least": 7, "near_means_within_angstrom": 0.35}, "Cu–Si": {"least_angstrom": 2.39, "mean_angstrom": 3.19, "film_atoms": 15, "film_atoms_near_the_least": 8, "near_means_within_angstrom": 0.35}}, "in_the_top_angstrom_of_a_cell_of_the_bare_face": "1 Mo and 1 Si", "area_angstrom2": 95.0, "film_principal_strains": [0.0662, -0.0628], "angle_as_laid_between_film_shortest_in_plane_bond_and_face_shortest_repeat_degrees": 14.0, "k_mesh": [3, 3, 1], "crystals": ["Mo₃Si is indexed in Pm-3n, with a = 4.874 Å, as DFT relaxed it. It started from the Crystallography Open Database's entry 1539541, which PET-MAD relaxed first."], "structure_relaxed_by_PET_MAD": {"cell_angstrom": [[-9.748, 0.0, 0.0], [-4.874, -9.748, 0.0], [0.0, 0.0, 26.419]], "elements": ["Mo", "Mo", "Mo", "Mo", "Mo", "Mo", "Mo", "Mo", "Si", "Si", "Si", "Si", "Mo", "Mo", "Mo", "Mo", "Mo", "Mo", "Mo", "Mo", "Mo", "Mo", "Mo", "Mo", "Si", "Si", "Si", "Si", "Mo", "Mo", "Mo", "Mo", "Mo", "Mo", "Mo", "Mo", "Mo", "Mo", "Mo", "Mo", "Si", "Si", "Si", "Si", "Mo", "Mo", "Mo", "Mo", "Mo", "Mo", "Mo", "Mo", "Mo", "Mo", "Mo", "Mo", "Si", "Si", "Si", "Si", "Mo", "Mo", "Mo", "Mo", "Cu", "Cu", "Cu", "Cu", "Cu", "Cu", "Cu", "Cu", "Cu", "Cu", "Cu", "Cu", "Cu", "Cu", "Cu", "Cu", "Cu", "Cu", "Cu", "Cu", "Cu", "Cu", "Cu", "Cu", "Cu", "Cu", "Cu", "Cu", "Cu", "Cu", "Cu", "Cu", "Cu", "Cu", "Cu", "Cu", "Cu", "Cu", "Cu", "Cu", "Cu", "Cu", "Cu", "Cu", "Cu", "Cu", "Cu", "Cu", "Cu", "Cu", "Cu", "Cu", "Cu", "Cu", "Cu", "Cu", "Cu", "Cu", "Cu", "Cu"], "positions_angstrom": [[-8.512, -4.875, 5.65], [-3.638, -4.875, 5.65], [-3.638, -0.001, 5.65], [-8.512, -0.001, 5.65], [-6.111, -4.874, 5.65], [-10.985, -4.874, 5.65], [-6.111, -9.748, 5.65], [-10.985, -9.748, 5.65], [-7.312, -2.437, 5.5], [-2.438, -2.437, 5.5], [-7.312, -7.312, 5.5], [-12.186, -7.312, 5.5], [-9.748, -2.437, 6.526], [-4.874, -2.437, 6.526], [-9.748, -7.311, 6.526], [-4.874, -7.311, 6.526], [-7.311, -1.226, 7.917], [-2.437, -1.226, 7.917], [-7.311, -6.1, 7.917], [-12.185, -6.1, 7.917], [-7.312, -3.648, 7.917], [-2.438, -3.648, 7.917], [-7.312, -8.522, 7.917], [-12.186, -8.522, 7.917], [-9.748, -4.874, 7.918], [-4.874, -4.874, 7.918], [-4.874, -0.0, 7.918], [-0.0, -0.0, 7.918], [-9.748, -2.437, 9.074], [-4.874, -2.437, 9.074], [-9.748, -7.311, 9.074], [-4.874, -7.311, 9.074], [-8.537, -4.875, 10.324], [-3.661, -4.874, 10.339], [-3.656, -0.002, 10.347], [-8.53, -0.002, 10.339], [-6.092, -4.875, 10.333], [-10.969, -4.873, 10.337], [-1.214, -0.001, 10.344], [-6.086, -0.002, 10.342], [-7.293, -2.432, 10.342], [-2.456, -2.435, 10.36], [-7.305, -7.315, 10.337], [-12.186, -7.309, 10.344], [-9.753, -2.44, 11.534], [-4.875, -2.434, 11.662], [-9.742, -7.321, 11.561], [-4.869, -7.307, 11.595], [-7.3, -1.215, 12.75], [-2.423, -1.213, 12.779], [-7.32, -6.086, 12.705], [-12.191, -6.088, 12.748], [-7.343, -3.669, 12.718], [-2.445, -3.666, 12.777], [-7.296, -8.535, 12.754], [-12.163, -8.546, 12.74], [-9.763, -4.9, 12.798], [-4.87, -4.851, 12.808], [-9.723, -9.767, 12.849], [-4.849, -9.744, 12.823], [-9.78, -2.496, 13.888], [-4.867, -2.448, 14.155], [-9.701, -7.309, 13.955], [-4.816, -7.285, 14.013], [-8.593, -4.897, 14.995], [-7.415, -2.494, 15.124], [-2.413, -2.468, 15.256], [-0.136, -1.739, 16.115], [-8.435, 0.001, 14.968], [-9.316, -7.306, 16.367], [-7.181, -7.176, 15.157], [-6.166, -4.846, 14.828], [-3.691, -4.951, 15.0], [-11.039, -4.863, 14.992], [-6.018, 0.018, 14.983], [-8.432, -9.753, 15.002], [-6.048, -9.59, 14.966], [-4.664, -8.029, 16.466], [-12.09, -7.328, 15.151], [-8.446, -3.122, 17.267], [-6.574, -1.328, 17.048], [-4.164, -1.919, 16.906], [-1.998, -0.747, 17.243], [0.686, -0.222, 17.517], [-10.331, -5.528, 17.225], [-7.773, -5.504, 17.237], [-5.964, -3.612, 16.908], [-3.522, -4.157, 17.295], [-1.281, -3.311, 17.337], [-11.842, -8.743, 17.12], [-9.462, -9.398, 17.159], [-7.159, -8.021, 17.365], [-5.348, -5.9, 16.903], [-2.861, -6.476, 17.31], [-7.126, -3.74, 19.139], [-4.852, -3.09, 19.139], [-2.577, -2.44, 19.139], [-0.302, -1.79, 19.139], [-7.776, -1.14, 19.139], [-8.751, -6.989, 19.139], [-6.476, -6.34, 19.139], [-4.202, -5.69, 19.139], [-1.927, -5.04, 19.139], [-9.401, -4.39, 19.139], [-5.501, -0.491, 19.139], [-8.101, -9.589, 19.139], [-5.826, -8.939, 19.139], [-3.552, -8.289, 19.139], [-11.025, -7.639, 19.139], [-8.588, -2.765, 20.919], [-6.314, -2.115, 20.919], [-4.039, -1.465, 20.919], [-1.765, -0.816, 20.919], [0.51, -0.166, 20.919], [-10.213, -6.015, 20.919], [-7.938, -5.365, 20.919], [-5.664, -4.715, 20.919], [-3.389, -4.065, 20.919], [-1.115, -3.415, 20.919], [-11.838, -9.264, 20.919], [-9.563, -8.614, 20.919], [-7.289, -7.964, 20.919], [-5.014, -7.314, 20.919], [-2.739, -6.664, 20.919]]}, "structure_relaxed_by_DFT": {"cell_angstrom": [[-9.748, 0.0, 0.0], [-4.874, -9.748, 0.0], [0.0, 0.0, 26.419]], "elements": ["Mo", "Mo", "Mo", "Mo", "Mo", "Mo", "Mo", "Mo", "Si", "Si", "Si", "Si", "Mo", "Mo", "Mo", "Mo", "Mo", "Mo", "Mo", "Mo", "Mo", "Mo", "Mo", "Mo", "Si", "Si", "Si", "Si", "Mo", "Mo", "Mo", "Mo", "Mo", "Mo", "Mo", "Mo", "Mo", "Mo", "Mo", "Mo", "Si", "Si", "Si", "Si", "Mo", "Mo", "Mo", "Mo", "Mo", "Mo", "Mo", "Mo", "Mo", "Mo", "Mo", "Mo", "Si", "Si", "Si", "Si", "Mo", "Mo", "Mo", "Mo", "Cu", "Cu", "Cu", "Cu", "Cu", "Cu", "Cu", "Cu", "Cu", "Cu", "Cu", "Cu", "Cu", "Cu", "Cu", "Cu", "Cu", "Cu", "Cu", "Cu", "Cu", "Cu", "Cu", "Cu", "Cu", "Cu", "Cu", "Cu", "Cu", "Cu", "Cu", "Cu", "Cu", "Cu", "Cu", "Cu", "Cu", "Cu", "Cu", "Cu", "Cu", "Cu", "Cu", "Cu", "Cu", "Cu", "Cu", "Cu", "Cu", "Cu", "Cu", "Cu", "Cu", "Cu", "Cu", "Cu", "Cu", "Cu", "Cu", "Cu"], "positions_angstrom": [[-8.512, -4.875, 5.65], [-3.638, -4.875, 5.65], [-3.638, -0.001, 5.65], [-8.512, -0.001, 5.65], [-6.111, -4.874, 5.65], [-10.985, -4.874, 5.65], [-6.111, -9.748, 5.65], [-10.985, -9.748, 5.65], [-7.312, -2.437, 5.5], [-2.438, -2.437, 5.5], [-7.312, -7.312, 5.5], [-12.186, -7.312, 5.5], [-9.748, -2.437, 6.526], [-4.874, -2.437, 6.526], [-9.748, -7.311, 6.526], [-4.874, -7.311, 6.526], [-7.311, -1.226, 7.917], [-2.437, -1.226, 7.917], [-7.311, -6.1, 7.917], [-12.185, -6.1, 7.917], [-7.312, -3.648, 7.917], [-2.438, -3.648, 7.917], [-7.312, -8.522, 7.917], [-12.186, -8.522, 7.917], [-9.748, -4.874, 7.918], [-4.874, -4.874, 7.918], [-4.874, -0.0, 7.918], [-0.0, -0.0, 7.918], [-9.748, -2.437, 9.074], [-4.874, -2.437, 9.074], [-9.748, -7.311, 9.074], [-4.874, -7.311, 9.074], [-8.536, -4.873, 10.336], [-3.659, -4.866, 10.353], [-3.65, 0.002, 10.364], [-8.528, 0.006, 10.356], [-6.09, -4.864, 10.345], [-10.963, -4.868, 10.348], [-1.208, 0.008, 10.362], [-6.078, 0.001, 10.359], [-7.29, -2.429, 10.33], [-2.456, -2.432, 10.352], [-7.302, -7.311, 10.326], [-12.186, -7.307, 10.329], [-9.751, -2.433, 11.53], [-4.87, -2.427, 11.652], [-9.736, -7.312, 11.552], [-4.861, -7.293, 11.585], [-7.3, -1.209, 12.743], [-2.412, -1.205, 12.787], [-7.309, -6.079, 12.703], [-12.177, -6.082, 12.734], [-7.339, -3.645, 12.713], [-2.437, -3.638, 12.772], [-7.286, -8.508, 12.752], [-12.156, -8.522, 12.735], [-9.763, -4.886, 12.818], [-4.867, -4.844, 12.8], [-9.706, -9.752, 12.845], [-4.843, -9.73, 12.827], [-9.782, -2.479, 13.845], [-4.87, -2.429, 14.087], [-9.696, -7.292, 13.902], [-4.805, -7.272, 13.964], [-8.593, -4.871, 14.967], [-7.42, -2.485, 15.101], [-2.429, -2.451, 15.27], [-0.133, -1.731, 16.058], [-8.421, 0.019, 14.966], [-9.246, -7.257, 16.284], [-7.132, -7.147, 15.152], [-6.168, -4.825, 14.811], [-3.69, -4.941, 14.948], [-11.041, -4.841, 14.978], [-6.006, 0.061, 14.929], [-8.424, -9.712, 14.998], [-6.042, -9.56, 14.951], [-4.703, -7.986, 16.457], [-12.09, -7.284, 15.115], [-8.432, -3.063, 17.249], [-6.609, -1.253, 16.966], [-4.192, -1.807, 16.882], [-1.966, -0.758, 17.22], [0.662, -0.211, 17.461], [-10.328, -5.574, 17.196], [-7.765, -5.46, 17.21], [-5.951, -3.543, 16.852], [-3.51, -4.07, 17.225], [-1.222, -3.341, 17.292], [-11.897, -8.679, 17.046], [-9.529, -9.293, 17.13], [-7.167, -8.028, 17.324], [-5.333, -5.825, 16.861], [-2.884, -6.407, 17.235], [-7.124, -3.738, 19.078], [-4.85, -3.088, 19.078], [-2.575, -2.438, 19.078], [-0.301, -1.788, 19.078], [-7.774, -1.139, 19.078], [-8.749, -6.988, 19.078], [-6.475, -6.338, 19.078], [-4.2, -5.688, 19.078], [-1.925, -5.038, 19.078], [-9.399, -4.388, 19.078], [-5.5, -0.489, 19.078], [-8.099, -9.587, 19.078], [-5.825, -8.937, 19.078], [-3.55, -8.287, 19.078], [-11.024, -7.637, 19.078], [-8.587, -2.763, 20.858], [-6.312, -2.113, 20.858], [-4.038, -1.464, 20.858], [-1.763, -0.814, 20.858], [0.512, -0.164, 20.858], [-10.211, -6.013, 20.858], [-7.937, -5.363, 20.858], [-5.662, -4.713, 20.858], [-3.388, -4.063, 20.858], [-1.113, -3.413, 20.858], [-11.836, -9.262, 20.858], [-9.562, -8.612, 20.858], [-7.287, -7.962, 20.858], [-5.012, -7.312, 20.858], [-2.738, -6.663, 20.858]]}, "notes_on_the_results": {"warnings": ["The first layer's atoms have moved sideways against one another by 1.0 Å in rms, so that layer has turned or rearranged under the rest of the film, and the results are for that structure. In PET-MAD this placing takes 3.32 J/m² to part, against a median of 3.31 for all 16.", "The ceramic's top, from which the height is taken, is at its highest Mo, and 0.25 Å above the bare face's. Of the atoms in its outer 1 Å, 2 of 4 Mo have risen by 0.13 to 0.25 Å and 1 of 4 Si has sunk by 0.11 Å. The rest have kept their heights within 0.1 Å.", "Relaxed from where they part, the two sides would give 4.05 J/m². The work to part is less, since a side lies lower when it's relaxed as it was first made."]}, "run_times": ["search of a film's placings with PET-MAD (124 atoms): 275 s on 16 vCPUs (AMD EPYC).", "r²SCAN+rVV10 relaxation of a slab, 6 runs (60 to 124 atoms): 63 to 1,333 s each on 16 vCPUs (AMD EPYC, Intel Xeon)."]}